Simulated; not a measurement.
{"formula": "Ba3Pd2Sb4", "space_group": "C2/m", "property": "Bader charges", "method": {"name": "r²SCAN+rVV10, with Bader's analysis of the density", "program": "our DFT code", "known_error": "In our tests on over 100 crystals, our DFT code's and VASP's mean charges of an element differed by 0.01 e in the median, and by about 0.3 e at most, in perchlorates, where our DFT code's match a calculation with all the electrons."}, "notes": ["Sites are numbered by element in the order of the structure's list, and are given only where an element's atoms differ by 0.05 e or more.", "A Bader charge is not an oxidation state: in a salt it's usually smaller, and in an alloy it also counts how the atoms share the space.", "Our own script averages the atoms' charges, and gives any maximum of the density on a bond between two like atoms of a non-metal or metalloid to those atoms.", "Electrons between the atoms, as in an electride, count as an atom's unless the density has a maximum there.", "The values leave out spin–orbit coupling."], "values": {"mean_charges_e": {"Ba": 1.25, "Pd": -0.66, "Sb": -0.61}, "charges_of_unlike_sites_e": {"Sb1": -0.54, "Sb2": -0.68}, "mean_basin_volumes_Å3": {"Ba": 28.1, "Pd": 24.1, "Sb": 34.8}}, "structure": {"cell": {"a": 12.696, "b": 4.796, "c": 9.499, "beta": 109.98}, "sites": [["Ba", "2a", 0, 0, 0], ["Ba", "4i", 0.3883, 0, 0.3237], ["Pd", "4i", 0.3125, 0, 0.6601], ["Sb", "4i", 0.1249, 0, 0.4007], ["Sb", "4i", 0.2806, 0, 0.9235]], "relaxed_in": "r²SCAN+rVV10", "starting_structure": "a calculated one from the Alexandria database"}, "ground_state": {"method": "r²SCAN+rVV10", "program": "our DFT code", "energy_above_hull_meV_per_atom": 60, "magnetic_order": "none"}, "notes_on_the_results": {"notes": ["The remaining notes are on the crystal's structure and ground state.", "Another structure of this formula, one from Alexandria in space group C2/m too but with its atoms arranged differently, lies 47 meV per atom below the crystal."]}, "run_times": {"this_property": ["Our DFT code, r²SCAN+rVV10 single point with Bader charges (9 atoms, 392 k-points): 51 s on 16 vCPUs (Intel Xeon)."]}}